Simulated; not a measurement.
{"formula": "Fe(SeO3)F", "space_group": "P2_1/c", "property": "lattice thermal conductivity", "of": {"temperature_K": 300}, "method": {"name": "the phonons' Boltzmann equation with three-phonon, four-phonon and isotope scattering but none by spins, and wave-like tunnelling between branches, on forces from r²SCAN+U", "program": "The DFT code, phono3py 4.13 and FourPhonon 1.3, with our own scripts for the force constants", "known_error": "In our test of r²SCAN near 300 K on 44 crystals that are bonded in three dimensions, it lay typically 13% above single crystals' measured values and 50% above polycrystals', and one in ten was off by a factor of 2. None of those was a metal or a magnet, or held hydrogen."}, "notes": ["The conductivity is a mean over directions, for the perfect lattice as it is at 0 K, whether or not that survives to this temperature.", "The force constants were fitted to the forces in 36 randomly displaced supercells, with Born charges found by perturbation theory with PBEsol+U, on the crystal as relaxed in that, with a U of 3.5 eV on Fe.", "The forces are those of the antiferromagnetic state that was calculated, at 0 K. Heat that the spins carry is left out, and so is their scattering of phonons. That scattering would lower the lattice's part, above all where the spins are disordered. In our test at 300 K, MnF₂, MnO and MnTe, and NiO and Fe₂O₃ with a U, came out at 0.7 to 1.4 times their measured conductivities, but Cr₂O₃ at 3.4 times.", "The strongest bonds set the cubic forces' share, which says little of a loosely held atom.", "The carriers' medians are weighted by the heat that each mode carries, and that of the free path needn't be the product of the other two. These medians follow whichever modes still carry the heat, so more scattering can raise them.", "Branches are counted from the lowest at each wavevector.", "The phonons' mesh has 243 wavevectors, and a listed mode's share of the heat is that of all its equivalent wavevectors together. The modes nearest Γ also stand for the longer waves that the mesh misses, so their shares, and those of the lowest frequencies, depend on the mesh.", "Tunnelling between branches is in the conductivity, and is left out of the shares of the heat and of the medians.", "The grains' walls are taken to scatter every phonon. The values by axis within one grain have the bulk crystal's tunnelling.", "An element's sites are numbered in the order in which the structure lists them.", "The heat capacity and the diffusivity too are the vibrations' alone.", "Wavevectors q are in the reciprocal axes of the conventional cell.", "The remaining notes are on the crystal's structure and ground state.", "In our tests on oxides, the gap in r²SCAN with a U missed measured ones by 0.5 eV on average, and was about as often too wide as too narrow.", "r²SCAN+U can choose the wrong magnetic order, or give one to a crystal that really has none."], "structure": {"cell": {"a": 5.009, "b": 5.191, "c": 12.386, "beta": 105.5}, "sites": [["Fe", "4e", 0.1179, 0.2456, 0.0727], ["Se", "4e", 0.3184, 0.1437, 0.335], ["O", "4e", 0.0897, 0.0774, 0.21], ["O", "4e", 0.1127, 0.0612, 0.4243], ["O", "4e", 0.4823, 0.1255, 0.6522], ["F", "4e", 0.2371, 0.5644, 0.5075]], "relaxed_in": "r²SCAN+U (U = 2.5 eV on Fe)", "starting_structure": "a measured one from the Crystallography Open Database"}, "values": {"conductivity_W_per_m_K": 4.6, "conductivity_by_axis_W_per_m_K": {"a": 4.3, "b": 3.9, "c": 5.7}, "isotopically_pure_conductivity_W_per_m_K": 4.6, "conductivity_in_100_nm_grains_W_per_m_K": 3.1, "conductivity_by_axis_within_one_100_nm_grain_W_per_m_K": {"a": 3.0, "b": 2.5, "c": 3.8}, "frequency_below_which_heat_is_carried_in_100_nm_grains_cm-1": {"50%": 68, "90%": 232}, "percent_of_heat_by_the_lowest_three_branches_in_100_nm_grains": 49, "lattice_thermal_diffusivity_mm2_per_s": 1.9, "isochoric_heat_capacity_MJ_per_m3_K": 2.47, "heat_carriers": {"median_free_path_nm": 44, "median_speed_km_per_s": 2.6, "median_lifetime_ps": 13, "percent_of_heat_capacity_that_carries_half_the_heat": 0.56}, "frequency_below_which_heat_is_carried_cm-1": {"50%": 51, "90%": 180}, "percent_of_heat_by_frequency_cm-1": {"0 to 50": 49, "50 to 100": 32, "100 to 150": 6, "150 to 200": 4, "200 to 250": 3, "250 to 300": 2, "over 300": 4}, "percent_of_heat_by_branch": {"1": 23, "2": 25, "3": 14, "4": 6, "5": 12, "6": 1, "7 to 72": 19}, "modes_that_carry_the_most_heat": [{"branch": 3, "at": "q = (0, 1/9, 0)", "equivalent_wavevectors": 2, "frequency_cm-1": 33, "speed_km_per_s": 4.2, "lifetime_ps": 57, "percent_of_heat": 4.2}, {"branch": 3, "at": "q = (1/9, 0, 0)", "equivalent_wavevectors": 2, "frequency_cm-1": 34, "speed_km_per_s": 4.4, "lifetime_ps": 35, "percent_of_heat": 3.1}, {"branch": 5, "at": "q = (0, 0, 1/3)", "equivalent_wavevectors": 2, "frequency_cm-1": 63, "speed_km_per_s": 6.3, "lifetime_ps": 13, "percent_of_heat": 3.0}, {"branch": 5, "at": "q = (0, 1/9, 1/3)", "equivalent_wavevectors": 4, "frequency_cm-1": 70, "speed_km_per_s": 5.5, "lifetime_ps": 11, "percent_of_heat": 3.0}, {"branch": 2, "at": "q = (1/9, 0, −1/3)", "equivalent_wavevectors": 2, "frequency_cm-1": 32, "speed_km_per_s": 2.9, "lifetime_ps": 65, "percent_of_heat": 3.0}, {"branch": 2, "at": "q = (0, 1/9, 0)", "equivalent_wavevectors": 2, "frequency_cm-1": 21, "speed_km_per_s": 2.9, "lifetime_ps": 77, "percent_of_heat": 2.7}, {"branch": 2, "at": "q = (0, 0, 1/3)", "equivalent_wavevectors": 2, "frequency_cm-1": 29, "speed_km_per_s": 3.0, "lifetime_ps": 49, "percent_of_heat": 2.6}, {"branch": 2, "at": "q = (1/9, 0, 0)", "equivalent_wavevectors": 2, "frequency_cm-1": 22, "speed_km_per_s": 2.9, "lifetime_ps": 68, "percent_of_heat": 2.5}], "heat_capacity_weighted_anharmonic_linewidth_percent_of_frequency": 2.0, "cubic_forces_at_classical_thermal_displacements_percent_of_harmonic": 16, "four_phonon_percent_of_heat_carrying_phonons_scattering": 11, "tunnelling_percent_of_conductivity": 9}, "ground_state": {"method": "r²SCAN+U", "program": "dft", "energy_above_hull_meV_per_atom": 0, "magnetic_order": "antiferromagnetic"}, "notes_on_the_results": {"notes": ["The conductivity would be 11% higher without four-phonon scattering, and unchanged in the relaxation-time approximation.", "Our own correction for the longest sound waves, which phono3py's mesh samples poorly, gives 17% of the conductivity.", "Tunnelling isn't calculated again for the mean values without four-phonon scattering, with one isotope of each element and in grains, but is held at 0.40 W/(m K).", "By the fitted force constants, the lowest optical mode at Γ is 63 cm⁻¹, moving the atoms mostly along b, with 38% of its kinetic energy on Se, 30% on Fe, 21% on O (13% on O3) and 11% on F; and the lowest mode of the waves that double the cell, at q = (0, 0, 1/2), is 41 cm⁻¹, moving the atoms mostly along b, with 40% of its kinetic energy on Se, 28% on Fe and 23% on O.", "A separate calculation of its harmonic spectrum, by frozen waves, found no imaginary mode at its own wavevectors."]}, "run_times": {"this_property": ["Drawing of randomly displaced supercells: 4 s on 4 vCPUs (AMD EPYC).", "r²SCAN+U single point, 40 runs (spin-polarised): from 35 s (144 atoms, 2 k-points) to 3.8 min (240 atoms, 4 k-points) on 16 vCPUs, summing to 66 min.", "PBEsol+U single point, 2 runs (48 atoms, spin-polarised): 16 s (18 k-points) and 39 s (60 k-points) on 16 vCPUs (AMD EPYC).", "PBEsol+U relaxation (48 atoms, 18 k-points, spin-polarised, 7 steps): 36 s on 16 vCPUs (AMD EPYC).", "PBEsol+U single point with band energies, 2 runs (48 atoms, 60 k-points, spin-polarised): 51 s (bands at 24 k-points) and 59 s (bands at 56 k-points) on 16 vCPUs (AMD EPYC).", "PBEsol+U DFPT permittivity and Born charges with their ground state (48 atoms, 30 k-points, 48-point k-mesh for the field's response in a reduced basis, spin-polarised): 12 min on 32 vCPUs (AMD EPYC).", "phono3py and FourPhonon, phonon Boltzmann transport with three-phonon scattering and randomly sampled four-phonon processes, after a fit of force constants to given forces (24 atoms, 243 three-phonon q-points): 6.4 min on 16 vCPUs (Intel Xeon).", "Together these used 27 vCPU-hours."]}}